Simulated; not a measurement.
{"formula": "CsNbB2O6", "space_group": "Pmn2_1", "property": "infrared spectrum", "method": {"name": "r²SCAN, from the harmonic vibrations at Γ and the Born charges", "program": "dft", "known_error": "In our tests of r²SCAN on 200 measured infrared and Raman lines of 41 crystals, half of the frequencies were within 1.6% and nine in ten within 7%, soft ones worst, but no intensity was compared with a measurement."}, "notes": ["By symmetry, the optical modes are 13A2, seen in Raman spectra alone; and 16A1 + 12B1 + 16B2, seen in both Raman and infrared spectra.", "Only a few kinds of bond are examined in naming a mode's motion, so it may also stretch others.", "The lines are at their harmonic, transverse frequencies. Stability away from Γ wasn't calculated. Intensities are areas, averaged over directions and for a mole of the formula as it's written. A relative one has the largest as 100, and is null where symmetry forbids the line. Brackets give the direction of the field that is absorbed. Only the main shares of the kinetic energy are given.", "The remaining notes are on the crystal's structure and ground state.", "In a wide-gap oxide of Ti, V, Nb, Ta, Mo or W, the gap in r²SCAN is typically 0 to 15% below the measured edge of absorption, by our tests."], "caution": "Some of these results are doubtful; see the notes after them.", "structure": {"cell": {"a": 7.579, "b": 3.996, "c": 9.766}, "sites": [["Cs", "2a", 0, 0.0305, 0], ["Nb", "2a", 0, 0.3859, 0.3897], ["B", "4b", 0.1632, 0.5111, 0.678], ["O", "2a", 0, 0.5346, 0.7439], ["O", "2a", 0, 0.937, 0.3889], ["O", "4b", 0.1765, 0.4408, 0.5429], ["O", "4b", 0.191, 0.4346, 0.2551]], "relaxed_in": "r²SCAN", "starting_structure": "a measured one from the Crystallography Open Database"}, "values": {"infrared_active_lines": 44, "strongest_line_cm-1": 1319, "its_intensity_km_per_mol": 4311, "total_intensity_km_per_mol": 14545, "highest_polar_longitudinal_frequency_cm-1": 1523, "lines": [{"frequency_cm-1": 21, "symmetry": "A2", "relative_intensity": null, "raman_active": true, "kinetic_energy": "O 48%, Cs 38%"}, {"frequency_cm-1": 40, "symmetry": "A1 (∥ c)", "relative_intensity": 0, "raman_active": true, "kinetic_energy": "Cs 76%"}, {"frequency_cm-1": 50, "symmetry": "B2 (∥ b)", "relative_intensity": 0, "raman_active": true, "kinetic_energy": "Cs 81%"}, {"frequency_cm-1": 65, "symmetry": "A1 (∥ c)", "relative_intensity": 0, "raman_active": true, "kinetic_energy": "Cs 48%, Nb 29%, O 23%"}, {"frequency_cm-1": 66, "symmetry": "B2 (∥ b)", "relative_intensity": 0, "raman_active": true, "kinetic_energy": "Cs 76%"}, {"frequency_cm-1": 70, "symmetry": "A2", "relative_intensity": null, "raman_active": true, "kinetic_energy": "Cs 60%, O 27%"}, {"frequency_cm-1": 75, "symmetry": "B1 (∥ a)", "relative_intensity": 0, "raman_active": true, "kinetic_energy": "Cs 61%, O 19%, Nb 17%"}, {"frequency_cm-1": 76, "symmetry": "A1 (∥ c)", "relative_intensity": 0, "raman_active": true, "kinetic_energy": "Cs 36%, Nb 33%, O 29%"}, {"frequency_cm-1": 113, "symmetry": "A1 (∥ c)", "relative_intensity": 0, "raman_active": true, "kinetic_energy": "O 80%, B 16%"}, {"frequency_cm-1": 117, "symmetry": "B2 (∥ b)", "relative_intensity": 0, "raman_active": true, "kinetic_energy": "O 81%", "motion": "bends B₂O₅ groups"}, {"frequency_cm-1": 164, "symmetry": "A2", "relative_intensity": null, "raman_active": true, "kinetic_energy": "O 86%", "motion": "turns B₂O₅ groups"}, {"frequency_cm-1": 170, "symmetry": "B1 (∥ a)", "relative_intensity": 0, "raman_active": true, "kinetic_energy": "O 89%"}, {"frequency_cm-1": 185, "symmetry": "B1 (∥ a)", "relative_intensity": 0, "raman_active": true, "kinetic_energy": "O 96%", "motion": "bends B₂O₅ groups"}, {"frequency_cm-1": 201, "symmetry": "B1 (∥ a)", "relative_intensity": 0, "raman_active": true, "kinetic_energy": "O 86%", "motion": "turns B₂O₅ groups"}, {"frequency_cm-1": 201, "symmetry": "A2", "relative_intensity": null, "raman_active": true, "kinetic_energy": "O 62%, Nb 36%"}, {"frequency_cm-1": 201, "symmetry": "A1 (∥ c)", "relative_intensity": 0, "raman_active": true, "kinetic_energy": "O 94%"}, {"frequency_cm-1": 204, "symmetry": "B2 (∥ b)", "relative_intensity": 0, "raman_active": true, "kinetic_energy": "O 72%, Nb 26%"}, {"frequency_cm-1": 213, "symmetry": "A2", "relative_intensity": null, "raman_active": true, "kinetic_energy": "O 99%", "motion": "bends B₂O₅ groups"}, {"frequency_cm-1": 217, "symmetry": "B2 (∥ b)", "relative_intensity": 0, "raman_active": true, "kinetic_energy": "O 88%"}, {"frequency_cm-1": 244, "symmetry": "B2 (∥ b)", "relative_intensity": 6, "raman_active": true, "kinetic_energy": "O 62%, Nb 33%"}, {"frequency_cm-1": 248, "symmetry": "A1 (∥ c)", "relative_intensity": 0, "raman_active": true, "kinetic_energy": "O 89%"}, {"frequency_cm-1": 262, "symmetry": "A1 (∥ c)", "relative_intensity": 0, "raman_active": true, "kinetic_energy": "O 71%, Nb 27%"}, {"frequency_cm-1": 273, "symmetry": "B2 (∥ b)", "relative_intensity": 0, "raman_active": true, "kinetic_energy": "O 81%"}, {"frequency_cm-1": 287, "symmetry": "B1 (∥ a)", "relative_intensity": 12, "raman_active": true, "kinetic_energy": "O 63%, Nb 32%"}, {"frequency_cm-1": 296, "symmetry": "A2", "relative_intensity": null, "raman_active": true, "kinetic_energy": "O 81%, Nb 17%"}, {"frequency_cm-1": 315, "symmetry": "A1 (∥ c)", "relative_intensity": 13, "raman_active": true, "kinetic_energy": "O 59%, Nb 36%"}, {"frequency_cm-1": 321, "symmetry": "B1 (∥ a)", "relative_intensity": 5, "raman_active": true, "kinetic_energy": "O 92%"}, {"frequency_cm-1": 336, "symmetry": "A2", "relative_intensity": null, "raman_active": true, "kinetic_energy": "O 70%, Nb 24%"}, {"frequency_cm-1": 346, "symmetry": "A1 (∥ c)", "relative_intensity": 13, "raman_active": true, "kinetic_energy": "O 88%", "motion": "bends B₂O₅ groups"}, {"frequency_cm-1": 348, "symmetry": "B2 (∥ b)", "relative_intensity": 0, "raman_active": true, "kinetic_energy": "O 64%, Nb 33%"}, {"frequency_cm-1": 384, "symmetry": "B2 (∥ b)", "relative_intensity": 0, "raman_active": true, "kinetic_energy": "O 75%, Nb 24%"}, {"frequency_cm-1": 527, "symmetry": "B1 (∥ a)", "relative_intensity": 9, "raman_active": true, "kinetic_energy": "O 68%, B 20%", "motion": "bends B₂O₅ groups"}, {"frequency_cm-1": 530, "symmetry": "A1 (∥ c)", "relative_intensity": 11, "raman_active": true, "kinetic_energy": "O 89%", "motion": "bends B₂O₅ groups"}, {"frequency_cm-1": 548, "symmetry": "A2", "relative_intensity": null, "raman_active": true, "kinetic_energy": "O 70%, B 24%", "motion": "bends B₂O₅ groups"}, {"frequency_cm-1": 583, "symmetry": "B2 (∥ b)", "relative_intensity": 3, "raman_active": true, "kinetic_energy": "O 86%", "motion": "bends B₂O₅ groups"}, {"frequency_cm-1": 637, "symmetry": "B1 (∥ a)", "relative_intensity": 8, "raman_active": true, "kinetic_energy": "O 82%, B 18%", "motion": "bends B₂O₅ groups"}, {"frequency_cm-1": 649, "symmetry": "A2", "relative_intensity": null, "raman_active": true, "kinetic_energy": "O 79%, B 18%", "motion": "bends B₂O₅ groups"}, {"frequency_cm-1": 671, "symmetry": "B1 (∥ a)", "relative_intensity": 0, "raman_active": true, "kinetic_energy": "B 86%", "motion": "bends B₂O₅ groups"}, {"frequency_cm-1": 671, "symmetry": "A2", "relative_intensity": null, "raman_active": true, "kinetic_energy": "B 86%", "motion": "bends B₂O₅ groups"}, {"frequency_cm-1": 674, "symmetry": "B2 (∥ b)", "relative_intensity": 48, "raman_active": true, "kinetic_energy": "O 79%", "motion": "stretches Nb–O"}, {"frequency_cm-1": 678, "symmetry": "A1 (∥ c)", "relative_intensity": 0, "raman_active": true, "kinetic_energy": "O 91%", "motion": "stretches Nb–O"}, {"frequency_cm-1": 696, "symmetry": "A1 (∥ c)", "relative_intensity": 0, "raman_active": true, "kinetic_energy": "B 74%, O 26%", "motion": "bends B₂O₅ groups"}, {"frequency_cm-1": 700, "symmetry": "B2 (∥ b)", "relative_intensity": 0, "raman_active": true, "kinetic_energy": "B 59%, O 40%", "motion": "bends B₂O₅ groups"}, {"frequency_cm-1": 725, "symmetry": "A1 (∥ c)", "relative_intensity": 1, "raman_active": true, "kinetic_energy": "O 87%", "motion": "bends B₂O₅ groups"}, {"frequency_cm-1": 726, "symmetry": "B2 (∥ b)", "relative_intensity": 2, "raman_active": true, "kinetic_energy": "O 81%, B 18%", "motion": "bends B₂O₅ groups"}, {"frequency_cm-1": 934, "symmetry": "A1 (∥ c)", "relative_intensity": 0, "raman_active": true, "kinetic_energy": "O 78%, B 22%", "motion": "stretches B–O symmetrically"}, {"frequency_cm-1": 937, "symmetry": "B2 (∥ b)", "relative_intensity": 0, "raman_active": true, "kinetic_energy": "O 80%, B 16%", "motion": "stretches B–O symmetrically"}, {"frequency_cm-1": 1068, "symmetry": "A2", "relative_intensity": null, "raman_active": true, "kinetic_energy": "O 94%", "motion": "stretches B–O symmetrically"}, {"frequency_cm-1": 1078, "symmetry": "B1 (∥ a)", "relative_intensity": 7, "raman_active": true, "kinetic_energy": "O 97%", "motion": "stretches B–O symmetrically"}, {"frequency_cm-1": 1201, "symmetry": "B1 (∥ a)", "relative_intensity": 66, "raman_active": true, "kinetic_energy": "B 60%, O 40%", "motion": "stretches B–O antisymmetrically"}, {"frequency_cm-1": 1203, "symmetry": "A2", "relative_intensity": null, "raman_active": true, "kinetic_energy": "B 59%, O 40%", "motion": "stretches B–O antisymmetrically"}, {"frequency_cm-1": 1297, "symmetry": "A2", "relative_intensity": null, "raman_active": true, "kinetic_energy": "B 71%, O 29%", "motion": "stretches B–O antisymmetrically"}, {"frequency_cm-1": 1304, "symmetry": "B1 (∥ a)", "relative_intensity": 25, "raman_active": true, "kinetic_energy": "B 74%, O 26%", "motion": "stretches B–O antisymmetrically"}, {"frequency_cm-1": 1319, "symmetry": "A1 (∥ c)", "relative_intensity": 100, "raman_active": true, "kinetic_energy": "B 78%, O 22%", "motion": "stretches B–O antisymmetrically"}, {"frequency_cm-1": 1355, "symmetry": "B2 (∥ b)", "relative_intensity": 0, "raman_active": true, "kinetic_energy": "B 70%, O 30%", "motion": "stretches B–O symmetrically"}, {"frequency_cm-1": 1366, "symmetry": "A1 (∥ c)", "relative_intensity": 0, "raman_active": true, "kinetic_energy": "B 65%, O 35%", "motion": "stretches B–O symmetrically"}, {"frequency_cm-1": 1519, "symmetry": "B2 (∥ b)", "relative_intensity": 2, "raman_active": true, "kinetic_energy": "B 68%, O 32%", "motion": "stretches B–O antisymmetrically"}]}, "ground_state": {"method": "r²SCAN", "program": "dft", "energy_above_hull_meV_per_atom": 0, "magnetic_order": "none"}, "notes_on_the_results": {"notes": ["The Born charges, as means over directions and each element's atoms, are 1.36 for Cs, 6.56 for Nb, 2.63 for B and −2.20 for O. A line's dipole needn't follow from the mean Born charges, since their principal values run from 0.69 to 4.43 for B and from −5.32 to −0.62 for O.", "The lowest vibration at Γ, at 21 cm⁻¹, is too near zero to tell whether the crystal would distort."]}, "run_times": {"this_property": ["r²SCAN DFPT Γ-point phonons, permittivity and Born charges with their ground state (20 atoms, 36 k-points, further k-points of its own for the field's response): 57 s on 16 vCPUs (AMD EPYC)."]}}